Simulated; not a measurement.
{"formula": "K2Mn3I8", "space_group": "C2/m", "property": "orbital make-up of the electronic states", "method": {"name": "r²SCAN+U+rVV10 (U = 1.7 eV on Mn), with Löwdin's projections of the states", "program": "our DFT code", "known_error": "In our tests on eleven compounds of Cr to Ni, VASP's U, which acts on other orbitals than our DFT code's, gave the d states 1 to 9 points more of the valence edge, in one made the lowest empty state another band's, and moved the d states' centre up by up to 0.4 eV and the anion's p down by up to 0.6 in the five where those were compared, while another choice of orbitals often changes a share by 10 to 60% of itself."}, "notes": ["Our DFT code projects the states on free atoms' orbitals, made orthogonal by Löwdin's method, and our own script averages over energy, so counts and shares are approximate.", "A shell's centre is the mean energy of the middle 80% of its filled states, over all its element's atoms, and its marks are the means around their 10% and 90% points. Its count includes its share of the bonds, so a formally empty shell has one too.", "Energies are from the valence-band top, and states are counted down to −12 eV, or −17 for K 3p and I 5p. A shell may have gaps between its marks, so its centre is a mean and needn't be a level. Weight in a distant band can pull a mark far out, and the centre too.", "The U lowers the filled states of the shell that it acts on and raises the empty ones, so these figures depend on its size.", "The shares of the highest filled and the lowest empty state are means over any states that are degenerate with them. Those within 0.3 eV can differ, since a flatter band nearby can outweigh that state.", "The rest of the states lies in shells that aren't named, such as most elements' outer s, or in no orbital, as between the atoms. At the lowest empty state it is so large that the named shells are a poor description. Most metals' empty p shells aren't projected on, so their neighbours' counts and shares take in part of that weight.", "These states are calculated without spin–orbit coupling, which would split I 5p.", "The remaining notes are on the crystal's structure and ground state.", "In our tests on five chlorides and bromides, the gap in r²SCAN with a U was up to 1.5 eV too narrow.", "With spin–orbit coupling a gap in r²SCAN+U+rVV10 is usually too narrow, so it needn't be nearer the real one than the gap without.", "r²SCAN+U+rVV10 can choose the wrong magnetic order, or give one to a crystal that really has none."], "caution": "The crystal's structure or ground state is in some doubt; see the notes after the results.", "structure": {"cell": {"a": 16.816, "b": 8.496, "c": 7.419, "beta": 107.25}, "sites": [["K", "4i", 0.257, 0, 0.8332], ["Mn", "2a", 0, 0, 0], ["Mn", "4h", 0, 0.2596, 0.5], ["I", "4i", 0.1021, 0, 0.3992], ["I", "4i", 0.3905, 0, 0.5602], ["I", "8j", 0.099, 0.2413, 0.8948]], "relaxed_in": "r²SCAN+U+rVV10 (U = 1.7 eV on Mn)", "starting_structure": "a calculated one from the Alexandria database"}, "values": {"filled_shells": {"K 3p": {"electrons_per_atom": 6.0, "centre_eV": -13.13, "lower_mark_eV": -13.2, "upper_mark_eV": -13.0}, "Mn 3d": {"electrons_per_atom": 5.3, "centre_eV": -3.8, "lower_mark_eV": -4.2, "upper_mark_eV": -1.8}, "I 5p": {"electrons_per_atom": 5.6, "centre_eV": -1.63, "lower_mark_eV": -3.4, "upper_mark_eV": -0.4}}, "shares_within_0.3_eV_of_the_valence_band_top_percent": {"I 5p": 88, "Mn 3d": 11, "the rest": 1}, "shares_within_0.3_eV_of_the_conduction_band_bottom_percent": {"Mn 3d": 76, "I 5p": 4, "the rest": 20}, "shares_of_the_highest_filled_state_percent": {"I 5p": 89, "Mn 3d": 10, "the rest": 1}, "shares_of_the_lowest_empty_state_percent": {"Mn 3d": 50, "I 5p": 6, "the rest": 44}}, "ground_state": {"method": "r²SCAN+U+rVV10", "program": "our DFT code", "energy_above_hull_meV_per_atom": 40, "magnetic_order": "antiferromagnetic"}, "notes_on_the_results": {"notes": ["The highest energy at which K 3p holds most of the states is −13.08 eV, and the next band begins 0.60 eV above that.", "The remaining notes are on the crystal's structure and ground state.", "The ground state's band edges weren't searched for again with spin–orbit coupling, so its gap with that may be too wide."]}, "run_times": {"this_property": ["Our DFT code, r²SCAN+U+rVV10 single point with density of states (26 atoms, 36 k-points, 192-point k-mesh for the density of states, spin-polarised): 13 min on 16 vCPUs (Intel Xeon)."]}}